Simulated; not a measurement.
{"formula": "Hf6Ni16Si7", "space_group": "Fm-3m", "property": "relaxed structure and formation energy", "method": {"name": "r²SCAN", "program": "dft", "known_error": "On alloys and other crystals with few anions or none in our tests, it missed measured formation enthalpies by 0.05 eV per atom and volumes by 1.5% on average. Its competing phases and elements may have used one too. Put on one zero, their energies agreed within 0.13 meV per atom in nine of ten, but about one magnetic run in fifty ended in another state."}, "notes": ["A learned potential took the relaxation's first steps, and DFT finished it. No distortion of lower symmetry was looked for, except any that an order of spins or orbitals brings, so the crystal may be unstable against one.", "The values with spin–orbit coupling rest on a further run, with no atom moved. All the others leave it out.", "The hull is built from a list of measured and predicted phases of these elements, in the same method. Most of those were relaxed by a learned potential and then loosely by DFT, which in a few left the potential's cell as it was.", "In our tests the cohesive energies of 22 transition metals missed by 0.4 eV per atom on average, and a compound carries its elements' errors in proportion.", "The states at the Fermi level are averaged over about 0.1 eV.", "A label such as Ni1 counts that element's sites, in the structure's order.", "The formation energy is relative to hcp Hf, ferromagnetic fcc Ni and diamond Si.", "Our list of phases has no other structure of this formula, so none was compared."], "values": {"formation_energy_eV_per_atom": -0.794, "energy_above_hull_meV_per_atom": 0, "cohesive_energy_eV_per_atom": 5.8, "band_gap_eV": 0.0, "states_at_fermi_level_per_eV_per_atom": 0.5, "unenhanced_sommerfeld_coefficient_mJ_per_K2_per_mol_of_atoms": 1.17, "density_g_per_cm3": 10.1, "volume_Å3_per_atom": 12.51, "magnetic_order": "none", "formation_energy_with_spin_orbit_eV_per_atom": -0.795, "band_gap_with_spin_orbit_eV": 0.0, "states_at_fermi_level_with_spin_orbit_per_eV_per_atom": 0.5, "dimensions_of_bonding": 3, "is_polar": false, "nearest_neighbours_Å": {"Ni–Si": 2.31, "Hf–Ni": 2.73}, "neighbours": {"Hf": "8 Ni (4 at 2.73 and 4 at 2.75 Å), 4 Si at 2.87 Å and 4 Hf at 3.30 Å", "Ni1": "4 Si (1 at 2.32 and 3 at 2.50 Å), 6 Ni (3 at 2.54 and 3 at 2.68 Å) and 3 Hf at 2.75 Å", "Ni2": "3 Si at 2.31 Å, 6 Ni (3 at 2.54 and 3 at 2.60 Å) and 3 Hf at 2.73 Å [icosahedron]", "Si1": "8 Ni at 2.32 Å [cube]", "Si2": "8 Ni (4 at 2.31 and 4 at 2.50 Å) and 4 Hf at 2.87 Å [icosahedron]"}, "lowest_mixture_of_other_formulas": [{"formula": "Ni2HfSi", "space_group": "P6_3/mmc", "share_of_atoms": 0.552, "formation_energy_eV_per_atom": -0.762, "structure_is_from": "Alexandria"}, {"formula": "HfNi5Si3", "space_group": "P2_1/m", "share_of_atoms": 0.31, "formation_energy_eV_per_atom": -0.676, "structure_is_from": "our own calculations"}, {"formula": "HfNi3", "space_group": "R-3m", "share_of_atoms": 0.138, "formation_energy_eV_per_atom": -0.498, "structure_is_from": "the Materials Project"}], "energy_above_that_mixture_meV_per_atom": -95}, "structure": {"cell": {"a": 11.322}, "sites": [["Hf", "24e", 0.294, 0, 0], ["Ni", "32f", 0.1182, 0.1182, 0.1182], ["Ni", "32f", 0.3313, 0.3313, 0.3313], ["Si", "4a", 0, 0, 0], ["Si", "24d", 0, 0.25, 0.25]], "relaxed_in": "r²SCAN", "before_relaxation": {"source": "a calculated one from the Materials Project", "space_group": "Fm-3m", "cell": {"a": 11.31}, "sites": [["Hf", "24e", 0.2942, 0, 0], ["Ni", "32f", 0.1182, 0.1182, 0.1182], ["Ni", "32f", 0.3317, 0.3317, 0.3317], ["Si", "4a", 0, 0, 0], ["Si", "24d", 0, 0.25, 0.25]]}}, "notes_on_the_results": {"notes": ["The relaxed crystal is itself among the listed phases, one from the Materials Project, and the Materials Project or the COD lists a sample in its space group.", "No lower state came from starting with parallel spins."]}, "run_times": {"relaxation_and_ground_state": ["The learned potential PET-OMat, first guess at the structure, which DFT may not use (29 atoms): 23 s on 4 vCPUs (Intel Xeon).", "r²SCAN single point, 3 runs (29 atoms): from 21 s (5×5×5 k-mesh, light settings) to 37 s (6×6×6 k-mesh) on 4 vCPUs (AMD EPYC), summing to 84 s.", "r²SCAN single point, 2 runs (29 atoms, 5×5×5 k-mesh, spin-polarised, light settings): 17 to 18 s each on 16 vCPUs (AMD EPYC).", "r²SCAN relaxation (29 atoms, 5×5×5 k-mesh, 5 steps): 18 s on 16 vCPUs (AMD EPYC).", "r²SCAN single point with band energies (29 atoms, 5×5×5 k-mesh, bands at 29 k-points): 22 s on 16 vCPUs (AMD EPYC).", "r²SCAN single point with density of states (29 atoms, 4×4×4 k-mesh, 8×8×8 k-mesh for the density of states): 16 s on 16 vCPUs (AMD EPYC).", "r²SCAN+SOC single point with density of states (29 atoms, 4×4×4 k-mesh, 8×8×8 k-mesh for the density of states): 51 s on 16 vCPUs (AMD EPYC).", "Together these used 45 vCPU-minutes."]}}